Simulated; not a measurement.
{"material": "amorphous Si₆₂H₂₄N₇O₇ at 2.115 g/cm³", "nominal_atomic_percent": {"H": 24.0, "N": 7.0, "O": 7.0, "Si": 62.0}, "how_its_cells_were_made": "Learned potentials (NEPs) cooled 6 melts of about 118 atoms (starting temperature 2200 to 2500 K) at 4.9 to 22 K/ps, at the stated density. Of several coolings of each, the amorphous one of lowest energy was annealed by the learned potential PET-MAD. The amorphous ones were 5 from NEP89 and 1 from the NEP fitted to PBEsol. VASP, in r²SCAN+rVV10 without spin, then relaxed each glass's atoms at 0 K. Springs hindered gas molecules from forming while it was hot, and O from bonding to C or H. The density is an input. So fast a quench leaves far more dangling bonds than a real film has, and the composition may really crystallise or unmix.", "caution": "Some of these results are doubtful; see the notes after them.", "remarks": ["The cells together hold free molecules, which a real film might lose: 1 H3N."], "cell": "Number 6 of 6. One cell's values scatter about the glass's.", "atoms_in_the_cell": {"H": 28, "N": 8, "O": 9, "Si": 73}, "structure": {"method": "A learned potential's quench, last relaxed in r²SCAN+rVV10 by our DFT code.", "cubic_cell_side_angstrom": 12.238, "positions_angstrom": {"H": [[0.73, 8.54, 10.91], [2.05, 9.05, 6.21], [11.17, 1.68, 1.41], [6.31, 2.84, 4.54], [2.72, 8.52, 8.55], [1.3, 10.91, 8.5], [5.71, 0.68, 3.45], [2.98, 3.58, 8.03], [2.4, 9.54, 2.63], [0.07, 4.31, 2.65], [2.51, 1.2, 8.34], [3.38, 6.57, 5.77], [2.56, 6.77, 10.86], [1.73, 8.0, 0.91], [2.33, 3.45, 5.8], [3.07, 11.5, 7.04], [2.08, 4.86, 1.41], [4.18, 4.43, 12.22], [4.21, 11.76, 10.69], [2.74, 4.09, 9.96], [4.29, 8.61, 10.37], [4.83, 10.47, 6.83], [6.69, 10.42, 5.82], [4.41, 5.74, 1.46], [2.29, 5.55, 7.41], [3.58, 9.09, 4.95], [0.73, 11.98, 4.08], [0.77, 5.92, 0.02]], "N": [[4.58, 7.07, 3.62], [2.04, 4.2, 10.69], [1.91, 5.77, 3.81], [4.31, 4.46, 4.44], [5.65, 8.11, 6.09], [5.77, 9.49, 3.58], [5.78, 8.0, 1.17], [2.29, 2.95, 3.25]], "O": [[0.2, 3.25, 0.06], [3.0, 11.81, 0.1], [2.8, 2.71, 0.65], [1.55, 1.38, 11.1], [4.79, 10.6, 1.39], [3.78, 0.8, 2.26], [4.14, 1.83, 5.06], [5.56, 0.67, 0.39], [1.28, 0.9, 1.53]], "Si": [[0.91, 8.12, 5.98], [9.69, 2.61, 4.21], [1.54, 4.47, 2.72], [9.64, 8.78, 2.04], [12.09, 10.52, 8.58], [12.08, 6.0, 9.24], [0.75, 7.15, 3.84], [8.97, 11.9, 6.91], [10.32, 3.72, 7.26], [5.45, 4.11, 11.55], [7.03, 10.36, 4.38], [8.46, 5.0, 10.18], [4.12, 8.22, 8.95], [4.93, 6.01, 8.64], [11.61, 10.05, 1.86], [1.42, 5.82, 10.93], [3.23, 3.12, 4.69], [11.79, 4.91, 5.86], [9.35, 4.53, 0.18], [7.21, 5.08, 2.51], [11.81, 9.43, 10.61], [5.4, 6.61, 2.15], [7.19, 3.61, 0.72], [11.6, 3.72, 9.22], [7.46, 1.34, 5.97], [4.31, 12.09, 1.04], [10.5, 0.72, 10.93], [5.95, 9.58, 1.88], [9.1, 7.08, 5.39], [1.27, 8.7, 2.14], [3.51, 5.98, 4.41], [9.77, 8.31, 10.92], [10.72, 0.19, 8.57], [7.1, 1.31, 0.42], [9.6, 4.55, 2.78], [3.65, 0.39, 7.81], [7.82, 10.05, 7.87], [9.4, 8.14, 7.48], [6.88, 7.67, 12.06], [11.33, 9.3, 6.79], [10.85, 6.11, 4.12], [8.08, 10.3, 1.24], [5.42, 2.54, 9.83], [9.82, 6.69, 9.24], [11.71, 2.65, 5.48], [1.68, 2.9, 11.7], [10.29, 10.73, 5.29], [7.57, 5.29, 5.81], [6.08, 6.62, 6.79], [11.96, 1.97, 7.68], [8.94, 9.1, 4.22], [6.38, 5.97, 10.5], [11.01, 3.03, 11.44], [8.43, 0.25, 1.95], [1.49, 0.19, 0.02], [8.22, 0.96, 10.6], [6.04, 4.28, 4.3], [7.82, 9.64, 11.26], [11.6, 11.63, 3.59], [7.69, 2.91, 9.31], [7.11, 0.36, 3.85], [9.11, 7.01, 0.54], [5.02, 1.75, 6.48], [7.16, 11.28, 9.77], [5.59, 9.33, 7.38], [10.45, 1.15, 2.6], [4.85, 8.47, 4.56], [4.48, 3.63, 8.0], [0.94, 6.16, 7.23], [2.54, 1.83, 2.01], [5.05, 0.13, 9.64], [8.1, 3.3, 7.03], [11.76, 11.22, 12.05]]}}, "density": {"method": "It's an input.", "g_per_cm3": 2.11}, "pressure": {"method": "The static pressure at that density, in r²SCAN+rVV10 by our DFT code.", "known_error": "It was within 1.5 GPa of VASP's in 19 films. It depends on the quench, and isn't a prediction of a deposited film's stress.", "gpa": 1.5}, "thermal_conductivity": {"method": "Calculated by the harmonic theory of Allen and Feldman, in r²SCAN+rVV10 without spin, by our plane-wave PAW DFT code. That relaxed the cell's atoms again at its volume, to 0.003 eV/Å, and found its force constants by perturbation theory, at 500 eV and the k-point (¼, ¼, ¼). They were interpolated to 4×4×4 wavevectors. The long-ranged forces of the Born charges are left out in this cell, where the filled and empty levels at that k-point, which may be a defect's, lie within 0.5 eV, and the levels there are smeared by 0.05 eV. A mode's diffusivity sums its couplings to the others by the heat flux, and we gave that sum's delta function a Gaussian's standard deviation of 1.2 meV, which is four spacings of the lower half of the modes. The modes have Bose–Einstein statistics, and the structure is frozen at every temperature. Anharmonicity, the long free paths of sound waves, any electrons' heat and a film's interfaces are left out.", "known_error": "It failed its check, and can read far too low. For 17 films of silicon nitride, silicon and carbon at room temperature, it gave a median 0.7 of the measured value, and 0.4 to 1.0 for eight in ten. It told them apart no better than one constant does. Hydrogenated silicon came out at a third of the measured value, and a bulk diamond-like carbon at under a tenth. Three carbon films read 0.8 to 1.5 at room temperature, and 0.4 to 0.9 at 100 K.", "at_300_k_w_per_m_k": 0.523, "along_x_y_and_z_at_300_k_w_per_m_k": [0.414, 0.609, 0.546], "by_temperature_w_per_m_k": {"100 K": 0.315, "150 K": 0.409, "200 K": 0.465, "250 K": 0.5, "300 K": 0.523, "400 K": 0.549, "500 K": 0.563, "600 K": 0.571}}, "notes_on_the_results": {"caution": ["Some or all of this glass's cells have partly unmixed, into domains about as wide as a cell. So the values can depend on the cell's size, and needn't be a uniform glass's."]}, "run_times": ["r²SCAN+rVV10 relaxation, perturbation theory and Allen–Feldman sums in our DFT code (118 atoms): 1,633 s on 16 vCPUs (AMD EPYC)."]}